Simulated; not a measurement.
{"formula": "Ag3HfTe4", "space_group": "P-43m", "property": "orbital make-up of the electronic states", "method": {"name": "r²SCAN+rVV10, with Löwdin's projections of the states", "program": "our DFT code", "known_error": "In our tests on 61 crystals, our DFT code and VASP agreed within 0.05 eV on a centre and 1 point on a share nine times in ten, but another choice of orbitals often changes a share by 10 to 60% of itself, and typically moves a centre by 0.1 eV, or by 0.3 for an early metal's d and 0.7 for a metal's p."}, "notes": ["Our DFT code projects the states on free atoms' orbitals, made orthogonal by Löwdin's method, and our own script averages over energy, so counts and shares are approximate.", "A shell's centre is the mean energy of the middle 80% of its filled states, over all its element's atoms, and its marks are the means around their 10% and 90% points. Its count includes its share of the bonds, so a formally empty shell has one too.", "Energies are from the Fermi level, and states are counted down to −12 eV, or −17 for Hf 5d, Te 5s and Te 5p. A shell may have gaps between its marks, so its centre is a mean and needn't be a level. Weight in a distant band can pull a mark far out, and the centre too.", "Densities of states are of both spins, and are converged to about 5%, except beside narrow peaks and in dips. Those at the Fermi level are averaged over about 0.1 eV, so beside a steep edge they take in its tail.", "The rest of the states lies in shells that aren't named, such as most elements' outer s, or in no orbital, as between the atoms. Most metals' empty p shells aren't projected on, so their neighbours' counts and shares take in part of that weight.", "These states are calculated without spin–orbit coupling, which would split Hf 5d and Te 5p."], "values": {"filled_shells": {"Ag 4d": {"electrons_per_atom": 9.8, "centre_eV": -4.16, "lower_mark_eV": -4.7, "upper_mark_eV": -2.5}, "Hf 5d": {"electrons_per_atom": 3.0, "centre_eV": -2.02, "lower_mark_eV": null, "upper_mark_eV": -0.6}, "Te 5s": {"electrons_per_atom": 1.8, "centre_eV": -10.76, "lower_mark_eV": -11.2, "upper_mark_eV": -6.8}, "Te 5p": {"electrons_per_atom": 4.5, "centre_eV": -2.12, "lower_mark_eV": -4.6, "upper_mark_eV": -0.3}}, "states_at_the_fermi_level_per_eV_per_atom": 0.96, "mean_states_per_eV_per_atom_in_ranges_from_the_fermi_level": {"−1.5 to 0 eV": 0.96, "−0.3 to 0 eV": 1.11, "0 to 0.3 eV": 0.42, "0 to 1.5 eV": 0.084}, "shares_at_the_fermi_level_percent": {"Te 5p": 70, "Ag 4d": 16, "Hf 5d": 10, "the rest": 4}, "states_at_the_fermi_level_per_eV_per_atom_of_its_element": {"Ag 4d": 0.41, "Hf 5d": 0.76, "Te 5s": 0.005, "Te 5p": 1.35}}, "structure": {"cell": {"a": 6.323}, "sites": [["Ag", "3c", 0, 0.5, 0.5], ["Hf", "1b", 0.5, 0.5, 0.5], ["Te", "4e", 0.2449, 0.2449, 0.2449]], "relaxed_in": "r²SCAN+rVV10", "starting_structure": "a calculated one from the Alexandria database"}, "ground_state": {"method": "r²SCAN+rVV10", "program": "our DFT code", "energy_above_hull_meV_per_atom": 93, "magnetic_order": "none"}, "notes_on_the_results": {"notes": ["Part of Hf 5d lies far down, among the s bands, which pull its lower mark down to −7.1 eV, so that isn't given as a value.", "Within 1.5 eV of the Fermi level the density of states, per eV and atom and averaged over about 0.1 eV, is highest (1.71) at −1.25 eV. It stays above half of that from −1.88 to −0.98 eV, which reaches beyond those 1.5 eV. Within 1.5 eV of the Fermi level it is lowest (0.000) at +1.30 eV."]}, "run_times": {"this_property": ["Our DFT code, r²SCAN+rVV10 single point with density of states (8 atoms, 6×6×6 k-mesh, 11×11×11 k-mesh for the density of states): 18 s on 16 vCPUs (AMD EPYC)."]}}